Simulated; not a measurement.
{"series": "Crystals in F-43m with 1+1 Li, 1 Pd and 1 X in the primitive cell (further candidates)", "what_changes": "the element X, and at times its site or the structure's type", "about": "These values are gathered from the members' own records, and the series may have further members that aren't given here. A pair of members is compared in the methods that have both. The methods disagree on it if two put it in opposite orders, each by more than any stated margin, and it's otherwise too close to tell if one is within that margin. Signs are counted likewise. A percentage is null where the mean size is within the margin. Agreement between methods doesn't show that they're right.", "quantities": [{"quantity": "the mean ρλ at 295 K, in 1e-16 Ω m²", "methods_and_checks": ["Plane-wave PAW DFT, on perfect crystals, each at its functional's own 0 K lattice."], "members": [{"member": "Li2PdAl (space group F-43m)", "r²SCAN": 8.25, "PBEsol": 8.17, "RPBE": 8.52, "r²SCAN with spin–orbit coupling": 8.29, "LAK": 8.21, "TASK": 8.28, "HSE06": 8.18}, {"member": "Li2PdGa (space group F-43m)", "r²SCAN": 8.27, "PBEsol": 8.16, "RPBE": 8.66, "r²SCAN with spin–orbit coupling": 8.31, "LAK": 8.17, "TASK": 8.31, "HSE06": 8.19}, {"member": "Li2PdIn (space group F-43m)", "r²SCAN": 9.05, "PBEsol": 8.91, "RPBE": 9.48, "r²SCAN with spin–orbit coupling": 9.07, "LAK": 8.94, "TASK": 9.14, "HSE06": 8.94}], "agreement": {"margin": 0.05, "all methods": {"on_each_member's_sign": {"agree": 3, "disagree": 0}, "on_each_pair's_order": {"agree": 2, "disagree": 0, "too_close_to_tell": 1}}, "PBEsol against r²SCAN": {"on_each_member's_sign": {"agree": 3, "disagree": 0}, "on_each_pair's_order": {"agree": 2, "disagree": 0, "too_close_to_tell": 1}, "mean_difference": -0.11, "mean_absolute_difference_as_percent_of_the_mean_size": 1.3, "mean_absolute_difference_in_changes_between_members_as_percent_of_their_mean_size": 7.5}, "RPBE against r²SCAN": {"on_each_member's_sign": {"agree": 3, "disagree": 0}, "on_each_pair's_order": {"agree": 2, "disagree": 0, "too_close_to_tell": 1}, "mean_difference": 0.363, "mean_absolute_difference_as_percent_of_the_mean_size": 4.3, "mean_absolute_difference_in_changes_between_members_as_percent_of_their_mean_size": 20.0}, "r²SCAN with spin–orbit coupling against r²SCAN": {"on_each_member's_sign": {"agree": 3, "disagree": 0}, "on_each_pair's_order": {"agree": 2, "disagree": 0, "too_close_to_tell": 1}, "mean_difference": 0.0333, "mean_absolute_difference_as_percent_of_the_mean_size": 0.4, "mean_absolute_difference_in_changes_between_members_as_percent_of_their_mean_size": 2.5}, "LAK against r²SCAN": {"on_each_member's_sign": {"agree": 3, "disagree": 0}, "on_each_pair's_order": {"agree": 2, "disagree": 0, "too_close_to_tell": 1}, "mean_difference": -0.0833, "mean_absolute_difference_as_percent_of_the_mean_size": 1.0, "mean_absolute_difference_in_changes_between_members_as_percent_of_their_mean_size": 8.8}, "TASK against r²SCAN": {"on_each_member's_sign": {"agree": 3, "disagree": 0}, "on_each_pair's_order": {"agree": 2, "disagree": 0, "too_close_to_tell": 1}, "mean_difference": 0.0533, "mean_absolute_difference_as_percent_of_the_mean_size": 0.6, "mean_absolute_difference_in_changes_between_members_as_percent_of_their_mean_size": 7.5}, "HSE06 against r²SCAN": {"on_each_member's_sign": {"agree": 3, "disagree": 0}, "on_each_pair's_order": {"agree": 2, "disagree": 0, "too_close_to_tell": 1}, "mean_difference": -0.0867, "mean_absolute_difference_as_percent_of_the_mean_size": 1.0, "mean_absolute_difference_in_changes_between_members_as_percent_of_their_mean_size": 5.0}}}, {"quantity": "the bulk's mean phonon-limited resistivity at 295 K, in µΩ cm", "methods_and_checks": ["Plane-wave PAW DFT, on perfect crystals, each at its functional's own 0 K lattice. The linearised Boltzmann equation was solved with harmonic phonons and their couplings from density-functional perturbation theory. It leaves out thermal expansion, anharmonicity, defects, and scattering by other electrons or by spins. A mean resistivity is that of the mean conductivity. A mean free path is the Fermi surface's ρλ over the resistivity, unless it's weighted by the current. This method missed its lab check. At room temperature the main method differed from the measured phonon-limited resistivities of 10 compounds by a factor of 1.6 on average (7 too low). Studies of one compound can differ by 70%. It differed from 16 less certain values, most of which include defects' resistance, by a factor of 1.9 on average (15 too low)."], "members": [{"member": "Li2PdAl (space group F-43m)", "r²SCAN": 7.47, "PBEsol": 7.21, "RPBE": 7.97, "r²SCAN with spin–orbit coupling": 7.55}, {"member": "Li2PdGa (space group F-43m)", "r²SCAN": 8.66, "PBEsol": 8.27, "RPBE": 9.71, "r²SCAN with spin–orbit coupling": 8.74}, {"member": "Li2PdIn (space group F-43m)", "r²SCAN": 8.3, "PBEsol": 8.05, "RPBE": 9.56, "r²SCAN with spin–orbit coupling": 8.42}], "agreement": {"margin": 0.05, "all methods": {"on_each_member's_sign": {"agree": 3, "disagree": 0}, "on_each_pair's_order": {"agree": 3, "disagree": 0}}, "PBEsol against r²SCAN": {"on_each_member's_sign": {"agree": 3, "disagree": 0}, "on_each_pair's_order": {"agree": 3, "disagree": 0}, "mean_difference": -0.3, "mean_absolute_difference_as_percent_of_the_mean_size": 3.7, "mean_absolute_difference_in_changes_between_members_as_percent_of_their_mean_size": 11.8}, "RPBE against r²SCAN": {"on_each_member's_sign": {"agree": 3, "disagree": 0}, "on_each_pair's_order": {"agree": 3, "disagree": 0}, "mean_difference": 0.937, "mean_absolute_difference_as_percent_of_the_mean_size": 11.5, "mean_absolute_difference_in_changes_between_members_as_percent_of_their_mean_size": 63.9}, "r²SCAN with spin–orbit coupling against r²SCAN": {"on_each_member's_sign": {"agree": 3, "disagree": 0}, "on_each_pair's_order": {"agree": 3, "disagree": 0}, "mean_difference": 0.0933, "mean_absolute_difference_as_percent_of_the_mean_size": 1.1, "mean_absolute_difference_in_changes_between_members_as_percent_of_their_mean_size": 3.4}}}, {"quantity": "the mean resistivity of a 10 nm square line with diffuse walls at 295 K, in µΩ cm", "methods_and_checks": ["Plane-wave PAW DFT, on perfect crystals, each at its functional's own 0 K lattice. Each film or square line is a flawless single crystal at 295 K, with the bulk's bands, and with walls that are assumed to scatter every electron diffusely. Grain boundaries, liners, surface states and confinement are left out, so the narrowest widths only show that model's limit. It's solved in the relaxation-time approximation, in which each state takes the transport time of the nearest patch of the Fermi surface in the bulk's full Boltzmann solution for scattering by phonons. A mean is over 192 evenly spread orientations, as for long grains in series. This model passed its lab check on elemental metals' films. With diffuse faces the main method differed from 16 measured rises in resistivity of thin single-crystal films, of 6 elemental metals and nearly all from one laboratory, by 39% on average (12 too low), where our limit for passing is 50%, and gave about half of the one magnet's. It differed from 12 less certain values by a factor of 1.5 on average. An earlier study of this model missed a stricter limit on more films. Lines are unchecked. No compound has a firm check."], "members": [{"member": "Li2PdAl (space group F-43m)", "r²SCAN": 15.3, "PBEsol": 15.0, "RPBE": 16.1, "r²SCAN with spin–orbit coupling": 15.4}, {"member": "Li2PdGa (space group F-43m)", "r²SCAN": 16.5, "PBEsol": 16.0, "RPBE": 17.9, "r²SCAN with spin–orbit coupling": 16.6}, {"member": "Li2PdIn (space group F-43m)", "r²SCAN": 16.9, "PBEsol": 16.5, "RPBE": 18.6, "r²SCAN with spin–orbit coupling": 17.1}], "agreement": {"margin": 0.2, "all methods": {"on_each_member's_sign": {"agree": 3, "disagree": 0}, "on_each_pair's_order": {"agree": 3, "disagree": 0}}, "PBEsol against r²SCAN": {"on_each_member's_sign": {"agree": 3, "disagree": 0}, "on_each_pair's_order": {"agree": 3, "disagree": 0}, "mean_difference": -0.4, "mean_absolute_difference_as_percent_of_the_mean_size": 2.5, "mean_absolute_difference_in_changes_between_members_as_percent_of_their_mean_size": 12.5}, "RPBE against r²SCAN": {"on_each_member's_sign": {"agree": 3, "disagree": 0}, "on_each_pair's_order": {"agree": 3, "disagree": 0}, "mean_difference": 1.3, "mean_absolute_difference_as_percent_of_the_mean_size": 8.0, "mean_absolute_difference_in_changes_between_members_as_percent_of_their_mean_size": 56.3}, "r²SCAN with spin–orbit coupling against r²SCAN": {"on_each_member's_sign": {"agree": 3, "disagree": 0}, "on_each_pair's_order": {"agree": 3, "disagree": 0}, "mean_difference": 0.133, "mean_absolute_difference_as_percent_of_the_mean_size": 0.8, "mean_absolute_difference_in_changes_between_members_as_percent_of_their_mean_size": 6.3}}}]}